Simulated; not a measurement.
{"formula": "InGa4Sn2", "space_group": "C2/c", "property": "orbital make-up of the electronic states", "method": {"name": "r²SCAN, with Löwdin's projections of the states", "program": "our DFT code", "known_error": "In our tests on 61 crystals, our DFT code and VASP agreed within 0.05 eV on a centre and 1 point on a share nine times in ten, but another choice of orbitals often changes a share by 10 to 60% of itself, and typically moves a centre by 0.1 eV, or by 0.3 for an early metal's d and 0.7 for a metal's p."}, "notes": ["Our DFT code projects the states on free atoms' orbitals, made orthogonal by Löwdin's method, and our own script averages over energy, so counts and shares are approximate.", "A shell's centre is the mean energy of the middle 80% of its filled states, over all its element's atoms, and its marks are the means around their 10% and 90% points. Its count includes its share of the bonds, so a formally empty shell has one too.", "Energies are from the Fermi level, and states are counted down to −17 eV. A shell may have gaps between its marks, so its centre is a mean and needn't be a level. Weight in a distant band can pull a mark far out, and the centre too.", "Densities of states are of both spins, and are converged to about 5%, except beside narrow peaks and in dips. Those at the Fermi level are averaged over about 0.1 eV, so beside a steep edge they take in its tail.", "The rest of the states lies in shells that aren't named, such as most elements' outer s, or in no orbital, as between the atoms.", "These states are calculated without spin–orbit coupling, which would split In 5p and Sn 5p.", "The remaining notes are on the crystal's structure and ground state.", "r²SCAN puts grey tin, the reference for Sn, about 0.1 eV per atom too far below white tin, the metal (against the real difference in Mehl et al., arXiv:2010.07168). So a metal's formation energy can be about 0.1 eV too high for each Sn atom, as our fit to measured intermetallics also finds, with a wide scatter. That changes its energy above the hull only where elemental Sn is a competing phase."], "caution": "The crystal's structure or ground state is in some doubt; see the notes after the results.", "structure": {"cell": {"a": 16.914, "b": 6.661, "c": 6.238, "beta": 109.16}, "sites": [["In", "4e", 0, 0.2167, 0.25], ["Ga", "8f", 0.0687, 0.2425, 0.7158], ["Ga", "8f", 0.1747, 0.0367, 0.3056], ["Sn", "8f", 0.179, 0.4471, 0.2985]], "relaxed_in": "r²SCAN", "starting_structure": "a calculated one from the Alexandria database"}, "values": {"filled_shells": {"In 5s": {"electrons_per_atom": 1.3, "centre_eV": -4.54, "lower_mark_eV": -8.4, "upper_mark_eV": -1.0}, "In 5p": {"electrons_per_atom": 1.5, "centre_eV": -3.84, "lower_mark_eV": -8.8, "upper_mark_eV": -0.6}, "Ga 4s": {"electrons_per_atom": 1.2, "centre_eV": -6.11, "lower_mark_eV": -9.5, "upper_mark_eV": -2.2}, "Ga 4p": {"electrons_per_atom": 2.0, "centre_eV": -3.32, "lower_mark_eV": -8.3, "upper_mark_eV": -0.6}, "Sn 5s": {"electrons_per_atom": 1.3, "centre_eV": -7.03, "lower_mark_eV": -10.1, "upper_mark_eV": -2.6}, "Sn 5p": {"electrons_per_atom": 2.4, "centre_eV": -3.08, "lower_mark_eV": -7.8, "upper_mark_eV": -0.6}}, "states_at_the_fermi_level_per_eV_per_atom": 0.28, "mean_states_per_eV_per_atom_in_ranges_from_the_fermi_level": {"−1.5 to 0 eV": 0.47, "−0.3 to 0 eV": 0.35, "0 to 0.3 eV": 0.25, "0 to 1.5 eV": 0.32}, "shares_at_the_fermi_level_percent": {"Ga 4p": 46, "Sn 5p": 27, "In 5p": 11, "Ga 4s": 6, "In 5s": 5, "Sn 5s": 4, "the rest": 2}, "states_at_the_fermi_level_per_eV_per_atom_of_its_element": {"In 5s": 0.092, "In 5p": 0.22, "Ga 4s": 0.031, "Ga 4p": 0.22, "Sn 5s": 0.037, "Sn 5p": 0.26}}, "ground_state": {"method": "r²SCAN", "program": "our DFT code", "energy_above_hull_meV_per_atom": 90, "magnetic_order": "none"}, "notes_on_the_results": {"notes": ["Within 1.5 eV of the Fermi level the density of states, per eV and atom and averaged over about 0.1 eV, is highest (0.54) at −0.90 eV. Within 1.5 eV of the Fermi level it is lowest (0.21) at +0.55 eV.", "The remaining notes are on the crystal's structure and ground state.", "The crystal's relaxation moved far from the starting structure."]}, "run_times": {"this_property": ["Our DFT code, r²SCAN single point with density of states (14 atoms, 6×6×6 k-mesh, 11×11×11 k-mesh for the density of states): 68 s on 16 vCPUs (AMD EPYC)."]}}